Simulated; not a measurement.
{"formula": "Mg2Au6Al", "space_group": "P4_2/mnm", "property": "orbital make-up of the electronic states", "method": {"name": "r²SCAN, with Löwdin's projections of the states", "program": "our DFT code", "known_error": "In our tests on 61 crystals, our DFT code and VASP agreed within 0.05 eV on a centre and 1 point on a share nine times in ten, but another choice of orbitals often changes a share by 10 to 60% of itself, and typically moves a centre by 0.1 eV, or by 0.3 for an early metal's d and 0.7 for a metal's p."}, "notes": ["Our DFT code projects the states on free atoms' orbitals, made orthogonal by Löwdin's method, and our own script averages over energy, so counts and shares are approximate.", "A shell's centre is the mean energy of the middle 80% of its filled states, over all its element's atoms, and its marks are the means around their 10% and 90% points. Its count includes its share of the bonds, so a formally empty shell has one too.", "Energies are from the Fermi level, and states are counted down to −12 eV, or −17 for Al 3p. A shell may have gaps between its marks, so its centre is a mean and needn't be a level. Weight in a distant band can pull a mark far out, and the centre too.", "Densities of states are of both spins, and are converged to about 5%, except beside narrow peaks and in dips. Those at the Fermi level are averaged over about 0.1 eV, so beside a steep edge they take in its tail.", "These states are calculated without spin–orbit coupling, which would split Au 5d."], "caution": "Some of these results are doubtful; see the notes after them.", "structure": {"cell": {"a": 8.381, "c": 4.35}, "sites": [["Mg", "4f", 0.2976, 0.2976, 0], ["Au", "4g", 0.3746, 0.6254, 0], ["Au", "8i", 0.0296, 0.676, 0], ["Al", "2a", 0, 0, 0]], "relaxed_in": "r²SCAN", "starting_structure": "a calculated one from the Alexandria database"}, "values": {"filled_shells": {"Au 5d": {"electrons_per_atom": 9.8, "centre_eV": -5.0, "lower_mark_eV": -6.6, "upper_mark_eV": -3.3}, "Al 3p": {"electrons_per_atom": 2.8, "centre_eV": -4.47, "lower_mark_eV": -7.8, "upper_mark_eV": -0.7}}, "states_at_the_fermi_level_per_eV_per_atom": 0.2, "mean_states_per_eV_per_atom_in_ranges_from_the_fermi_level": {"−1.5 to 0 eV": 0.27, "−0.3 to 0 eV": 0.21, "0 to 0.3 eV": 0.22, "0 to 1.5 eV": 0.26}, "shares_at_the_fermi_level_percent": {"Al 3p": 18, "Au 5d": 17, "the rest": 65}, "states_at_the_fermi_level_per_eV_per_atom_of_its_element": {"Au 5d": 0.051, "Al 3p": 0.32}}, "ground_state": {"method": "r²SCAN", "program": "our DFT code", "energy_above_hull_meV_per_atom": 0, "magnetic_order": "none"}, "notes_on_the_results": {"notes": ["Within 1.5 eV of the Fermi level the density of states, per eV and atom and averaged over about 0.1 eV, is highest (0.32) at +1.45 eV. Within 1.5 eV of the Fermi level it is lowest (0.20) at the Fermi level.", "The rest of the states lies in shells that aren't named, such as most elements' outer s, or in no orbital, as between the atoms. At the Fermi level it is so large that the named shells are a poor description. Most metals' empty p shells aren't projected on, so their neighbours' counts and shares take in part of that weight."]}, "run_times": {"this_property": ["Our DFT code, r²SCAN single point with density of states (18 atoms, 200 k-points, 960-point k-mesh for the density of states): 59 s on 16 vCPUs (Intel Xeon)."]}}